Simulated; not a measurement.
{"formula": "MgB", "space_group": "R-3m", "property": "surface energy and work function", "of": {"face": "(1 0 -1 1)", "termination": "Mg, with B at 0.64 Å beneath it as cut"}, "method": {"name": "r²SCAN on a slab", "program": "dft", "known_error": "In our r²SCAN tests, work functions were 0.2 eV too low on average and up to 0.7 (37 faces of 16 crystals), and five elements' mean surface energies within 21% of measurement; compounds' are untested."}, "notes": ["The surface stress is rough: in our test on one face of a metal, it went from 0.8 to 1.9 N/m with the mesh and the thickness.", "Layers, chains or molecules can stay where the learned potential left them, with forces under the limit, so the outer atoms' moves are unsure.", "The cut breaks 31.8 Mg–B (2.45 Å), 21.2 Mg–Mg (3.12 Å) and 5.3 B–B (1.80 Å) bonds per nm², for the two new faces together.", "The slab is bare and stoichiometric. A learned potential (PET-OMat) chose its cut and starting positions, from which r²SCAN relaxed it. A reconstruction may have been missed, and no other thickness was tried."], "caution": "Some of these results are doubtful; see the notes after them.", "values": {"surface_energy_J_per_m2": 1.57, "work_function_eV": 3.21, "tensile_surface_stress_averaged_over_directions_N_per_m": 0.8, "outer_atoms_move_out_from_slab_middle_A": {"Mg": 0.85}}, "structure": {"cell": {"a": 3.122, "c": 17.937}, "sites": [["Mg", "6c", 0, 0, 0.0925], ["B", "6c", 0, 0, 0.3331]], "relaxed_in": "r²SCAN", "starting_structure": "a calculated one from the Alexandria database", "slab": {"atoms": 24, "thickness_A": 16.0, "surface_cell": {"a": 3.12, "b": 6.24, "gamma": 104.5}}}, "ground_state": {"method": "r²SCAN", "program": "dft", "energy_above_hull_meV_per_atom": 11, "magnetic_order": "none"}, "notes_on_the_results": {"notes": ["Relaxing moves Mg atoms by up to 2.0 Å, so the values are of a face that has rearranged, and may no longer end as it was cut.", "Another cut of this face gives 1.52 J/m², as the mean of its two sides.", "Another cut of this face gives 1.6 J/m², as the mean of its two sides."]}, "run_times": {"this_property": ["The learned potential PET-OMat, first guess at the structure, which DFT may not use (4 atoms): 9 s on 4 vCPUs (AMD EPYC).", "The learned potential PET-OMat, screening and relaxations of candidate slabs, 3 runs (at most 112 atoms): from 39 s (1 face) to 73 s (12 faces) on 16 vCPUs (AMD EPYC), summing to 2.6 min.", "r²SCAN relaxation in a fixed cell (12 atoms, 144 k-points, cell with vacuum, 4 steps): 8 s on 16 vCPUs (Intel Xeon).", "r²SCAN single point, 2 runs: 18 s (12 atoms, 324 k-points, cell with vacuum) and 33 s (4 atoms, 3,564 k-points) on 4 vCPUs (Intel Xeon).", "r²SCAN relaxation in a fixed cell, 4 runs (cell with vacuum): from 22 s (24 atoms, 72 k-points, 5 steps) to 52 s (48 atoms, 36 k-points, 6 steps) on 16 vCPUs (AMD EPYC), summing to 2.3 min.", "r²SCAN single point, 5 runs: from 19 s (8 atoms, 2,250 k-points) to 57 s (48 atoms, 90 k-points, cell with vacuum) on 16 vCPUs (AMD EPYC), summing to 2.7 min.", "r²SCAN single point, 2 runs (4 atoms): 40 s (4,050 k-points) and 42 s (4,212 k-points) on 4 vCPUs (AMD EPYC).", "Together these used 2.2 vCPU-hours.", "These runs were for 5 cuts of its faces together."]}}